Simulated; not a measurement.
{"material": "amorphous SiO₂/largely crystalline HfO₂ with an oxide layer of 50% Be and 50% Y", "family": "dipole layers between amorphous silica and largely crystalline hafnia", "design": {"dopant": "Be", "codopant": "Y", "share": 50}, "added_cations_1e14_per_cm2": {"Be": 3.63, "Y": 3.63}, "method": "Learned potentials made this structure. NEP89 quenched the two films, and PET-MAD relaxed them, and then, with every mass set to 25 u, melted the middle of the stack at 5000 K, held it at 3200 K for 4.5 ps, cooled it to 1400 K in 9 ps and then to 100 K, and relaxed it. r²SCAN at 500 eV (PAW, Γ point, dipole correction) then relaxed it for up to 12 steps, towards 0.12 eV/Å. Atoms tagged 0 stayed where the potentials put them, and those tagged 2 moved as one body. The undoped stacks' and crystalline oxides' values were calculated beforehand in the DFT code, with the same PAW files. A threshold shift is the vacuum step of a blank, which is the same stack with a layer of HfO₂, less this stack's.", "check_against_measurements": "This method missed its check: for six elements, differences between mean shifts were 0.32 V off, where 0.25 was allowed and predicting no change gives 0.44. That supports a large change's direction, and not its size. The other quantities are unchecked. No measured shift was compared for Be. Measured with Y alone, in other stacks: −0.14 V for 0.1 nm of its oxide, and −0.22 V for 0.7 nm (Zheng et al., IEEE Transactions on Electron Devices, 2022).", "limits": "There is no silicon channel, gate metal or fixed charge, and the layer was put at the interface by hand. The potentials have no explicit long-range electrostatics. PET-MAD's energies favour large dipoles more than r²SCAN's do, so it probably exaggerates differences between layers. The slab's free faces can set its gap. The melt's height is fixed by an assumed volume for each oxide, which the added thickness mostly repeats.", "note": "This is one small glass. Its step scatters from glass to glass by 0.6 to 1.2 V, depending on the layer, so only the mean of many is a prediction. A state's shares are as the DFT code divides it among the atoms, and another division would give other shares.", "zero_of_the_shifts": "The blank only adds HfO₂ to HfO₂, which should shift nothing, yet its vacuum step lies 0.26 ± 0.05 V from that of the stack with no layer, for an unknown cause. So the zero of these shifts is unsure by about that much, and those from the blank were mostly more negative than the measured ones. This layer's mean shift is negative from the blank and positive from the stack with no layer, so the calculation doesn't show which way it moves a threshold.", "threshold_shift_of_all_cells_V": {"mean": -0.148, "standard_error": 0.07, "cells": 128, "mean_from_the_stack_with_no_layer": 0.117}, "r2SCAN": {"vacuum_step_hafnia_less_silica_eV": -0.464, "slab_gap_eV": 4.472, "highest_filled_state_shares": {"O": 0.96, "Si": 0.0, "Hf": 0.04, "Be": 0.0, "Y": 0.0}, "lowest_empty_state_shares": {"O": 0.55, "Si": 0.07, "Hf": 0.28, "Be": 0.01, "Y": 0.09}, "threshold_shift_V": -1.213, "largest_force_left_eV_per_angstrom": 0.046, "dopants": {"Be": {"effective_coordination_number": 3.39, "oxygen_bond_angstrom": 1.595, "share_of_its_oxygens_on_Si": 0.27, "share_of_its_oxygens_on_Hf": 0.55}, "Y": {"effective_coordination_number": 5.07, "oxygen_bond_angstrom": 2.251, "share_of_its_oxygens_on_Si": 0.42, "share_of_its_oxygens_on_Hf": 0.63}}, "Si_O_Si_bridges": 43, "oxygens_on_one_Si": 10, "O_O_bonds": 0}, "structure_from_the_learned_potentials": {"cell_angstrom": [10.5, 10.5, 28.0], "elements": "O O O O Si O O Si Si Si O O Si O O O O Si Si O O O O O Si Si O Si O O O O O Si Si Si O Si Si Si Si O O O O O O Si O O O O O O O O O O Si Si Si O O Si O O Si O O O Si O O O Hf O O Hf O O O Hf O O Hf O Hf Hf O O O O Hf Hf Hf O O O Hf Hf O O O O O O O Hf Hf Hf Hf O O Hf Hf O O O O Hf O O Hf Hf O Hf O Hf O O O Hf O O O O O O Hf O O O O O O Be Be O O O O Y O O O Be Be O Y O Y Y", "tags": "010010111110011101101110100110101000000001110010011010100001000001101110212112121222212221121112211222222211111112221111121121121212121222221211111111111111111111", "positions_angstrom": [[6.782, 2.084, 7.52], [8.535, 8.897, 10.753], [2.41, 1.189, 8.317], [6.141, 0.869, 5.28], [8.866, 10.293, 11.516], [6.708, 7.78, 6.548], [7.191, 6.709, 10.326], [1.009, 0.741, 12.279], [9.932, 4.975, 9.827], [4.826, 8.554, 12.914], [3.456, 2.842, 14.869], [4.824, 8.987, 5.401], [7.979, 6.825, 6.966], [3.811, 0.487, 10.369], [4.696, 6.165, 9.885], [9.765, 6.541, 10.346], [10.348, 5.186, 8.202], [2.4, 0.374, 9.701], [8.532, 7.484, 9.913], [9.706, 1.882, 7.922], [10.219, 10.223, 12.362], [5.177, 8.59, 14.465], [8.642, 4.051, 10.067], [5.014, 4.557, 7.717], [5.122, 0.732, 11.184], [10.426, 5.354, 6.586], [1.465, 5.712, 6.134], [0.215, 3.795, 12.54], [2.134, 9.321, 9.343], [2.702, 5.34, 8.412], [0.487, 4.398, 11.032], [10.083, 3.88, 6.03], [8.88, 1.259, 14.797], [9.359, 0.531, 8.756], [7.016, 2.098, 5.907], [4.957, 0.007, 6.008], [5.346, 5.989, 5.458], [6.513, 0.741, 8.377], [1.21, 9.049, 8.04], [5.143, 7.518, 6.068], [9.977, 2.309, 6.376], [5.518, 7.243, 12.211], [6.814, 3.053, 13.775], [9.132, 3.83, 12.98], [9.336, 6.486, 6.091], [7.905, 10.429, 8.395], [1.297, 0.969, 10.683], [2.366, 6.455, 7.285], [0.948, 1.643, 6.041], [5.318, 9.934, 12.123], [6.242, 1.04, 9.991], [7.331, 5.355, 7.156], [7.76, 0.611, 12.464], [8.602, 1.874, 5.567], [4.022, 3.639, 10.042], [1.222, 7.476, 7.83], [6.362, 3.542, 5.507], [3.753, 7.246, 6.931], [2.174, 0.802, 6.721], [5.851, 6.239, 11.015], [5.979, 4.816, 6.436], [10.334, 9.829, 8.315], [5.356, 10.391, 7.606], [4.13, 4.898, 9.033], [1.809, 9.721, 6.693], [0.999, 4.56, 13.752], [4.523, 3.759, 11.598], [3.577, 0.885, 5.9], [9.135, 0.925, 10.337], [5.99, 4.631, 11.491], [7.699, 0.292, 14.196], [8.545, 7.534, 8.286], [7.941, 5.59, 20.894], [9.888, 9.562, 18.906], [2.689, 6.71, 21.19], [4.298, 4.17, 18.248], [7.355, 2.393, 16.668], [9.691, 1.458, 21.191], [9.71, 6.948, 19.068], [7.939, 8.117, 20.701], [8.165, 10.258, 17.151], [4.439, 4.126, 22.29], [4.431, 2.869, 20.707], [6.189, 8.082, 22.653], [2.689, 1.461, 21.192], [0.727, 7.242, 16.9], [6.191, 6.708, 21.185], [4.438, 9.375, 22.288], [2.692, 5.276, 22.72], [3.039, 1.701, 18.978], [9.5, 1.904, 18.535], [0.936, 8.116, 20.704], [8.15, 8.644, 18.655], [8.31, 3.749, 15.003], [6.295, 0.451, 17.284], [6.192, 5.274, 22.714], [0.937, 2.867, 20.709], [6.236, 4.557, 15.813], [1.673, 3.49, 15.52], [6.19, 1.459, 21.19], [9.69, 2.831, 22.662], [2.687, 8.083, 22.66], [6.189, 0.023, 22.717], [2.69, 0.025, 22.718], [4.439, 0.344, 20.898], [7.939, 2.866, 20.706], [7.884, 7.492, 16.982], [7.826, 2.88, 18.594], [5.388, 2.74, 15.242], [9.826, 1.026, 16.622], [4.544, 8.296, 18.575], [1.451, 4.341, 17.393], [6.263, 9.472, 18.802], [0.939, 9.372, 22.289], [7.94, 9.371, 22.287], [9.69, 0.021, 22.718], [4.63, 6.902, 17.061], [2.72, 6.898, 19.017], [2.82, 5.337, 15.536], [2.98, 0.623, 17.289], [0.151, 9.672, 16.228], [7.94, 0.342, 20.9], [3.107, 5.511, 17.544], [6.549, 6.013, 17.21], [9.689, 8.08, 22.656], [0.872, 8.335, 18.606], [1.42, 1.559, 16.456], [7.941, 4.125, 22.287], [6.154, 6.876, 19.059], [9.688, 5.274, 22.716], [2.152, 0.063, 13.098], [0.94, 4.123, 22.293], [2.625, 9.435, 18.41], [6.188, 2.834, 22.658], [6.296, 0.695, 14.964], [0.94, 0.34, 20.899], [0.942, 5.589, 20.9], [2.688, 2.833, 22.663], [9.692, 6.708, 21.187], [4.431, 8.119, 20.704], [10.024, 3.219, 15.966], [4.439, 5.592, 20.899], [2.754, 9.448, 15.424], [7.942, 4.793, 18.091], [1.05, 8.034, 14.274], [2.232, 9.156, 13.725], [4.043, 2.916, 19.119], [5.08, 2.215, 11.935], [3.232, 8.213, 12.848], [3.595, 4.613, 12.524], [8.903, 5.637, 15.424], [2.508, 6.203, 13.637], [8.1, 9.243, 14.223], [0.661, 2.249, 12.772], [6.284, 1.652, 19.021], [1.347, 8.829, 15.639], [4.256, 9.121, 15.527], [4.664, 1.662, 16.831], [7.621, 2.951, 11.622], [4.702, 9.648, 16.936], [10.025, 5.42, 17.419], [9.406, 7.936, 15.223]]}, "structure_after_r2SCAN": {"cell_angstrom": [10.5, 10.5, 28.0], "elements": "O O O O Si O O Si Si Si O O Si O O O O Si Si O O O O O Si Si O Si O O O O O Si Si Si O Si Si Si Si O O O O O O Si O O O O O O O O O O Si Si Si O O Si O O Si O O O Si O O O Hf O O Hf O O O Hf O O Hf O Hf Hf O O O O Hf Hf Hf O O O Hf Hf O O O O O O O Hf Hf Hf Hf O O Hf Hf O O O O Hf O O Hf Hf O Hf O Hf O O O Hf O O O O O O Hf O O O O O O Be Be O O O O Y O O O Be Be O Y O Y Y", "tags": "010010111110011101101110100110101000000001110010011010100001000001101110212112121222212221121112211222222211111112221111121121121212121222221211111111111111111111", "positions_angstrom": [[6.782, 2.084, 7.52], [8.675, 8.889, 10.748], [2.41, 1.189, 8.317], [6.141, 0.869, 5.28], [9.036, 10.286, 11.501], [6.708, 7.78, 6.548], [7.276, 6.687, 10.303], [1.211, 0.776, 12.3], [10.029, 4.974, 9.817], [5.081, 8.534, 12.823], [3.808, 2.824, 14.706], [4.824, 8.987, 5.401], [7.979, 6.825, 6.966], [3.952, 0.343, 10.282], [4.748, 6.146, 9.869], [9.855, 6.54, 10.347], [10.348, 5.186, 8.202], [2.495, 0.354, 9.687], [8.614, 7.473, 9.909], [9.706, 1.882, 7.922], [10.414, 10.259, 12.312], [5.509, 8.573, 14.344], [8.745, 4.057, 10.032], [5.014, 4.557, 7.717], [5.217, 0.696, 11.141], [10.426, 5.354, 6.586], [1.465, 5.712, 6.134], [0.452, 3.828, 12.456], [2.135, 9.317, 9.341], [2.702, 5.34, 8.412], [0.661, 4.39, 10.923], [10.083, 3.88, 6.03], [9.212, 1.254, 14.618], [9.359, 0.531, 8.756], [7.016, 2.098, 5.907], [4.957, 0.007, 6.008], [5.346, 5.989, 5.458], [6.513, 0.741, 8.377], [1.21, 9.049, 8.04], [5.143, 7.518, 6.068], [9.977, 2.309, 6.376], [5.653, 7.125, 12.197], [7.095, 3.052, 13.643], [9.37, 3.83, 12.844], [9.336, 6.486, 6.091], [7.905, 10.429, 8.395], [1.494, 1.029, 10.714], [2.366, 6.455, 7.285], [0.948, 1.643, 6.041], [5.576, 9.888, 12.002], [6.311, 1.104, 9.966], [7.331, 5.355, 7.156], [7.937, 0.665, 12.378], [8.602, 1.874, 5.567], [4.074, 3.581, 9.968], [1.222, 7.476, 7.83], [6.362, 3.542, 5.507], [3.753, 7.246, 6.931], [2.174, 0.802, 6.721], [5.946, 6.157, 10.965], [5.979, 4.816, 6.436], [10.334, 9.829, 8.315], [5.356, 10.391, 7.606], [4.13, 4.898, 9.033], [1.809, 9.721, 6.693], [1.232, 4.653, 13.62], [4.614, 3.684, 11.51], [3.577, 0.885, 5.9], [9.257, 0.928, 10.322], [6.087, 4.54, 11.371], [7.977, 0.337, 14.068], [8.545, 7.534, 8.286], [8.488, 5.628, 20.643], [10.409, 9.642, 18.641], [3.236, 6.747, 20.94], [4.686, 4.202, 17.978], [7.73, 2.473, 16.466], [10.238, 1.496, 20.941], [10.262, 7.004, 18.802], [8.486, 8.155, 20.451], [8.581, 10.324, 16.954], [4.986, 4.164, 22.04], [4.978, 2.907, 20.457], [6.737, 8.12, 22.403], [3.236, 1.499, 20.941], [1.355, 7.332, 16.648], [6.738, 6.746, 20.935], [4.986, 9.413, 22.038], [3.239, 5.313, 22.47], [3.5, 1.758, 18.773], [9.974, 1.923, 18.275], [1.484, 8.154, 20.454], [8.65, 8.735, 18.423], [8.629, 3.776, 14.861], [6.708, 0.496, 17.106], [6.74, 5.312, 22.463], [1.485, 2.905, 20.459], [6.611, 4.623, 15.623], [2.026, 3.512, 15.313], [6.738, 1.496, 20.94], [10.238, 2.869, 22.411], [3.234, 8.121, 22.409], [6.737, 0.06, 22.466], [3.238, 0.062, 22.467], [4.986, 0.382, 20.648], [8.486, 2.904, 20.456], [8.428, 7.586, 16.758], [8.336, 2.932, 18.356], [5.718, 2.81, 15.133], [10.26, 1.004, 16.39], [5.022, 8.321, 18.352], [1.862, 4.43, 17.137], [6.733, 9.501, 18.581], [1.487, 9.409, 22.038], [8.488, 9.409, 22.036], [10.238, 0.059, 22.468], [5.118, 6.954, 16.811], [3.247, 6.945, 18.768], [3.24, 5.354, 15.26], [3.396, 0.667, 17.106], [0.473, 9.639, 15.933], [8.488, 0.379, 20.649], [3.557, 5.578, 17.253], [7.069, 6.103, 16.94], [10.236, 8.118, 22.406], [1.387, 8.395, 18.412], [1.817, 1.569, 16.256], [8.489, 4.162, 22.036], [6.688, 6.912, 18.792], [10.236, 5.312, 22.465], [2.344, 0.105, 13.132], [1.488, 4.161, 22.043], [3.103, 9.512, 18.277], [6.736, 2.872, 22.408], [6.611, 0.726, 14.864], [1.488, 0.378, 20.648], [1.489, 5.626, 20.65], [3.236, 2.871, 22.413], [10.239, 6.745, 20.936], [4.978, 8.156, 20.454], [10.396, 3.261, 15.742], [4.986, 5.63, 20.648], [3.074, 9.289, 15.319], [8.434, 4.845, 17.815], [1.328, 7.989, 14.074], [2.509, 9.177, 13.691], [4.52, 2.961, 18.882], [5.109, 2.152, 11.913], [3.485, 8.308, 12.721], [3.698, 4.59, 12.382], [9.208, 5.699, 15.205], [2.761, 6.275, 13.431], [8.332, 9.277, 13.964], [0.945, 2.308, 12.788], [6.8, 1.708, 18.806], [1.67, 8.59, 15.573], [4.584, 9.04, 15.426], [5.07, 1.712, 16.713], [7.783, 2.918, 11.548], [5.096, 9.699, 16.751], [10.469, 5.546, 17.115], [9.715, 8.014, 14.881]]}, "run_times": ["melt and quench of 2 cells with the learned potential PET-MAD, 64 runs (162 atoms): 2,547 to 5,842 s each on 4 vCPUs (AMD EPYC, Intel Xeon).", "r²SCAN relaxation, 128 runs (162 atoms): 96 to 943 s each on 16 vCPUs (AMD EPYC, Intel Xeon).", "HSE06 single point, 4 runs (162 atoms): 410 to 901 s each on 16 vCPUs (AMD EPYC, Intel Xeon)."]}